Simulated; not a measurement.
{"formula": "CrRh5Pt2", "space_group": "I4/mmm", "property": "electric field gradients and quadrupole couplings", "method": {"name": "r²SCAN", "program": "dft", "known_error": "These runs use the DFT code's usual PAW data, as the ground state did."}, "notes": ["The gradients are for atoms at rest. Vzz is the tensor's principal value of largest size. A coupling is the size of eQVzz/h, for the isotope's tabulated quadrupole moment Q (Stone, IAEA, INDC(NDS)-0833, 2021). A site's number counts its element's sites in the structure's order.", "Spin–orbit coupling is left out, which can move the gradients at and beside Pt. In our tests it moved some heavy elements' by next to nothing, and Bi's in Bi₂Se₃ by over half.", "We haven't compared a gradient at Pt with measurement, so the known error doesn't cover it.", "The gradients are those of the magnetic state, whose order, uneven filling of the orbitals or slight distortion can give a site a gradient or an asymmetry that the structure's symmetry forbids. Where it makes a site's atoms differ, the largest is given. An NQR line leaves out the hyperfine field of that order, which would split it.", "The remaining notes are on the crystal's structure and ground state.", "r²SCAN puts the magnetic metals Cr, Fe and Co too low in energy beside many of their compounds, so one that has been made can seem unstable, most of all where that element is among its competing phases.", "r²SCAN can give a metal moments that are too large, or that the real one lacks, and can choose the wrong order."], "caution": "Some of these results are doubtful; see the notes after them.", "structure": {"cell": {"a": 3.812, "c": 15.423}, "sites": [["Cr", "2a", 0, 0, 0], ["Rh", "2b", 0, 0, 0.5], ["Rh", "8g", 0, 0.5, 0.1196], ["Pt", "4e", 0, 0, 0.2516]], "relaxed_in": "r²SCAN", "starting_structure": "a calculated one from the Alexandria database"}, "values": {"sites": {"Cr": {"Vzz_1e21_V_per_m2": -1.19, "asymmetry": 0.0, "isotope": "53Cr", "quadrupole_coupling_size_MHz": 4.32, "highest_NQR_line_MHz": 2.16}, "Rh1": {"Vzz_1e21_V_per_m2": -2.78, "asymmetry": 0.0}, "Rh2": {"Vzz_1e21_V_per_m2": -0.52, "asymmetry": 0.26}, "Pt": {"Vzz_1e21_V_per_m2": 3.69, "asymmetry": 0.0, "Vzz_axis": "along c"}}}, "ground_state": {"method": "r²SCAN", "program": "dft", "energy_above_hull_meV_per_atom": 35, "magnetic_order": "ferrimagnetic"}, "notes_on_the_results": {"notes": ["By Löwdin's projections in the DFT code, Pt's d orbitals hold 8.90 electrons, and dxy + dx²−y² − (dxz + dyz)/2 − dz² is −0.04, with z along the axis of Vzz. These counts move charge from anions to cations, so they compare only between sites with like neighbours, and to about 0.03 electron. A positive imbalance makes Vzz more positive, but uneven p orbitals, which aren't counted, often outweigh it.", "The gradient at Pt is what is left of large parts that cancel.", "At Cr, Rh1 and Rh2, a coarser mesh of k-points may change the gradient by up to a quarter, or by 0.04 × 10²¹ V/m² where it is small."]}, "run_times": {"this_property": ["r²SCAN single point with electric field gradients, 3 runs (8 atoms, 3,888 k-points, spin-polarised): 47 s to 2.1 min each on 16 vCPUs (Intel Xeon), summing to 4.7 min.", "r²SCAN search for the lowest filling of the orbitals with electric field gradients (8 atoms, 3,888 k-points, spin-polarised): 3.8 min on 16 vCPUs (Intel Xeon).", "r²SCAN single point with electric field gradients on a coarser k-mesh as a check, 3 runs (8 atoms, 1,728 k-points, spin-polarised): 76 s to 1.9 min each on 4 vCPUs (Intel Xeon), summing to 4.5 min.", "r²SCAN search for the lowest filling of the orbitals with electric field gradients on a coarser k-mesh as a check (8 atoms, 1,728 k-points, spin-polarised): 8.7 min on 4 vCPUs (Intel Xeon).", "r²SCAN single point (8 atoms, 800 k-points, spin-polarised): 85 s on 4 vCPUs (AMD EPYC).", "Together these used 3.2 vCPU-hours."]}}